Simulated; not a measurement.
{"formula": "Hf4ZrZn5", "space_group": "P4/mmm", "property": "plasma frequency and Fermi velocity", "method": {"name": "r²SCAN", "program": "The DFT code and BoltzTraP2 26.3.1", "known_error": "In our tests on 28 metals, its plasma frequencies missed the measured ones by 13% in the median and were mostly too high, most of all in the magnets Fe and FeSn, at 1.7 and 2.6 times the measured."}, "notes": ["BoltzTraP2 interpolated the bands from 768 irreducible k-points. The sums over the Fermi surface are at 300 K, without spin–orbit coupling. The plasma frequency is Drude's, unscreened. All electrons are taken to have one mean free path λ, which isn't calculated. Correlations that make electrons heavier are left out."], "values": {"plasma_frequency_eV": 2.41, "rms_fermi_velocity_1e5_m_per_s": 4.34, "resistivity_times_mean_free_path_1e-16_ohm_m2": 38.4, "lowest_plasma_frequency_eV": 2.28, "highest_plasma_frequency_eV": 2.46, "resistivity_times_mean_free_path_along_best_axis_1e-16_ohm_m2": 37.3, "resistivity_times_mean_free_path_along_worst_axis_1e-16_ohm_m2": 40.8}, "structure": {"cell": {"a": 3.288, "c": 16.442}, "sites": [["Hf", "2g", 0, 0, 0.2017], ["Hf", "2g", 0, 0, 0.4007], ["Zr", "1a", 0, 0, 0], ["Zn", "1d", 0.5, 0.5, 0.5], ["Zn", "2h", 0.5, 0.5, 0.1037], ["Zn", "2h", 0.5, 0.5, 0.3012]], "relaxed_in": "r²SCAN", "starting_structure": "a calculated one from the Alexandria database"}, "ground_state": {"method": "r²SCAN", "program": "dft", "energy_above_hull_meV_per_atom": 18, "magnetic_order": "none"}, "notes_on_the_results": {"notes": ["The plasma frequency is 2.46 eV in the ab plane and 2.28 along c, with a root mean square of 2.41. On their own k-mesh, these sums have 0.21 states per eV and atom at the Fermi level.", "The resistivity times λ is 37.3 × 10⁻¹⁶ Ω m² in the ab plane and 40.8 along c, with a harmonic mean of 38.4."]}, "run_times": {"this_property": ["r²SCAN single point with band energies (10 atoms, 288 k-points, bands at 56 k-points): 14 s on 4 vCPUs (AMD EPYC).", "r²SCAN single point with band energies, 6 runs (10 atoms, 288 k-points): from 11 s (bands at 128 k-points) to 27 s (bands at 768 k-points) on 16 vCPUs (AMD EPYC), summing to 2.0 min.", "BoltzTraP2, band interpolation and Boltzmann transport, 4 runs (10 atoms, 8 bands): from 3 s (56 irreducible k-points) to 8 s (768 irreducible k-points) on 4 vCPUs (AMD EPYC), summing to 18 s.", "Together these used 34 vCPU-minutes."]}}